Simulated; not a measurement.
{"formula": "Cu2AuF8", "space_group": "C2/m", "property": "band gap", "method": {"name": "HSE06, without phonons or spin–orbit coupling, but for the values that name the coupling", "program": "dft", "known_error": "In our tests on 44 magnetic insulators of 3d metals, HSE06 missed the measured gap, mostly an edge of absorption, by 0.7 eV on average, and was usually too wide."}, "notes": ["The least direct gap is taken within one spin.", "HSE06's band edges were sought on its k-mesh, at points where the ground state's bands lie at or near their edges, and where its own levels pointed to a narrower gap. So a place that symmetry doesn't fix is usually taken from those bands, and is only rough.", "HSE06 can hold up moments and open a false gap in a compound of more than divalent copper that is really a metal.", "That is with the moments along c, and is only an estimate, since a magnet's band edges may be other states in the two methods.", "Coordinates of k are in the reciprocal axes of the conventional cell.", "The remaining notes are on the crystal's structure and ground state.", "r²SCAN+rVV10 can choose the wrong magnetic order, or give one to a crystal that really has none."], "caution": "The crystal's structure or ground state is in some doubt; see the notes after the results.", "structure": {"cell": {"a": 8.862, "b": 4.983, "c": 8.779, "beta": 132.25}, "sites": [["Cu", "4i", 0.0821, 0, 0.4029], ["Au", "2a", 0, 0, 0], ["F", "4i", 0.1634, 0, 0.6695], ["F", "4i", 0.3281, 0, 0.4883], ["F", "8j", -0.0232, 0.2439, 0.1531]], "relaxed_in": "r²SCAN+rVV10", "starting_structure": "a calculated one from the Alexandria database"}, "values": {"band_gap_eV": 0.58, "gap_type": "indirect", "valence_top_at": "near k = (0, 0.49, 0.49)", "conduction_bottom_at": "zone-boundary point k = (1, 0, −0.5)", "least_direct_gap_eV": 0.69, "least_direct_gap_at": "near k = (1, 0.4, −0.51)", "band_gap_with_spin_orbit_eV": 0.57, "sizes_of_the_largest_moments_within_atomic_spheres_μB": {"Cu": 0.52}}, "ground_state": {"method": "r²SCAN+rVV10", "program": "dft", "energy_above_hull_meV_per_atom": 157, "band_gap_eV": 0.06, "band_gap_with_spin_orbit_eV": 0.05, "magnetic_order": "ferromagnetic", "kind_of_order_is_decided_in_this_method": false}, "notes_on_the_results": {"notes": ["Both edges belong to the majority spin.", "The gap with spin–orbit coupling is HSE06's, less the 0.01 eV that the coupling takes from the gap in r²SCAN+rVV10 on this structure.", "The coupling changes the ground state's gap by at most a third, and on average narrows its direct gaps by under a third of the least one, so the bands are taken not to be inverted by it.", "The remaining notes are on the crystal's structure and ground state.", "The crystal's relaxation moved far from the starting structure.", "The magnetic order is undecided, since the lowest states are too close to rank with confidence."]}, "run_times": {"this_property": ["HSE06 single point with band energies, 3 runs (11 atoms, 60 k-points, spin-polarised): from 30 s (bands at 14 k-points) to 34 s (bands at 7 k-points) on 16 vCPUs (AMD EPYC), summing to 96 s.", "PBEsol+U single point, 2 runs (11 atoms, 18 k-points, spin-polarised): 9 s each on 4 vCPUs (Intel Xeon).", "PBEsol+U search for the lowest filling of the orbitals (11 atoms, 18 k-points, spin-polarised, light settings): 31 s on 4 vCPUs (Intel Xeon).", "Together these used 29 vCPU-minutes."]}}